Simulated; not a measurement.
{"formula": "Hf4NiPd", "space_group": "P4/mcc", "property": "orbital make-up of the electronic states", "method": {"name": "r²SCAN, with Löwdin's projections of the states", "program": "our DFT code", "known_error": "In our tests on 61 crystals, our DFT code and VASP agreed within 0.05 eV on a centre and 1 point on a share nine times in ten, but another choice of orbitals often changes a share by 10 to 60% of itself, and typically moves a centre by 0.1 eV, or by 0.3 for an early metal's d and 0.7 for a metal's p."}, "notes": ["Our DFT code projects the states on free atoms' orbitals, made orthogonal by Löwdin's method, and our own script averages over energy, so counts and shares are approximate.", "A shell's centre is the mean energy of the middle 80% of its filled states, over all its element's atoms, and its marks are the means around their 10% and 90% points. Its count includes its share of the bonds, so a formally empty shell has one too.", "Energies are from the Fermi level, and states are counted down to −12 eV, or −17 for Hf 5d. A shell may have gaps between its marks, so its centre is a mean and needn't be a level. Weight in a distant band can pull a mark far out, and the centre too.", "Densities of states are of both spins, and are converged to about 5%, except beside narrow peaks and in dips. Those at the Fermi level are averaged over about 0.1 eV, so beside a steep edge they take in its tail.", "The rest of the states lies in shells that aren't named, such as most elements' outer s, or in no orbital, as between the atoms. Most metals' empty p shells aren't projected on, so their neighbours' counts and shares take in part of that weight.", "These states are calculated without spin–orbit coupling, which would split Hf 5d."], "structure": {"cell": {"a": 6.49, "c": 5.311}, "sites": [["Hf", "8m", 0.1527, 0.3297, 0], ["Ni", "2a", 0, 0, 0.25], ["Pd", "2c", 0.5, 0.5, 0.25]], "relaxed_in": "r²SCAN", "starting_structure": "a calculated one from the Alexandria database"}, "values": {"filled_shells": {"Hf 5d": {"electrons_per_atom": 3.0, "centre_eV": -1.72, "lower_mark_eV": -4.4, "upper_mark_eV": -0.3}, "Ni 3d": {"electrons_per_atom": 8.8, "centre_eV": -2.55, "lower_mark_eV": -3.4, "upper_mark_eV": -1.4}, "Pd 4d": {"electrons_per_atom": 9.2, "centre_eV": -4.17, "lower_mark_eV": -5.3, "upper_mark_eV": -2.6}}, "states_at_the_fermi_level_per_eV_per_atom": 0.65, "mean_states_per_eV_per_atom_in_ranges_from_the_fermi_level": {"−1.5 to 0 eV": 0.98, "−0.3 to 0 eV": 1.18, "0 to 0.3 eV": 0.77, "0 to 1.5 eV": 0.9}, "shares_at_the_fermi_level_percent": {"Hf 5d": 74, "Ni 3d": 10, "Pd 4d": 2, "the rest": 13}, "states_at_the_fermi_level_per_eV_per_atom_of_its_element": {"Hf 5d": 0.72, "Ni 3d": 0.4, "Pd 4d": 0.086}}, "ground_state": {"method": "r²SCAN", "program": "our DFT code", "energy_above_hull_meV_per_atom": 35, "magnetic_order": "none"}, "notes_on_the_results": {"notes": ["Within 1.5 eV of the Fermi level the density of states, per eV and atom and averaged over about 0.1 eV, is highest (1.55) at −0.25 eV. It stays above half of that from −0.97 to −0.08 eV. Within 1.5 eV of the Fermi level it is lowest (0.44) at the lower end of that range."]}, "run_times": {"this_property": ["Our DFT code, r²SCAN single point with density of states (12 atoms, 252 k-points, 1,300-point k-mesh for the density of states): 25 s on 16 vCPUs (AMD EPYC)."]}}